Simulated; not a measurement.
{"formula": "Sr2YMn2O7", "space_group": "P2_1/m", "property": "band gap", "method": {"name": "HSE06, without phonons or spin–orbit coupling", "program": "dft", "known_error": "In our tests HSE06 and r²SCAN disagreed on which magnets are half-metals, as on Co₂MnSi and Co₂FeSi, and we have no test of one spin's gap against measurement."}, "notes": ["HSE06 exaggerates a metal's splitting of the spins, and can make a half-metal of one that really has no such gap, or no moments.", "The calculation keeps the crystal's symmetry, so it could miss a gap that needs orbitals or charges to order, or atoms to pair.", "The remaining notes are on the crystal's structure and ground state.", "r²SCAN+U can choose the wrong magnetic order, or give one to a crystal that really has none."], "caution": "The crystal's structure or ground state is in some doubt; see the notes after the results.", "values": {"band_gap_eV": 0.0, "gap_of_one_spin_eV": 4.29, "sizes_of_the_largest_moments_within_atomic_spheres_μB": {"Mn": 3.12}}, "structure": {"cell": {"a": 5.517, "b": 5.441, "c": 10.075, "beta": 105.47}, "sites": [["Sr", "2e", 0.0741, 0.25, 0.1306], ["Sr", "2e", 0.2519, 0.25, 0.4993], ["Y", "2e", 0.455, 0.25, 0.8591], ["Mn", "2e", 0.6527, 0.25, 0.3011], ["Mn", "2e", 0.8504, 0.25, 0.6968], ["O", "2e", 0.5178, 0.25, 0.0899], ["O", "2e", 0.7898, 0.25, 0.4986], ["O", "2e", 0.8843, 0.25, 0.8908], ["O", "4f", 0.1228, 0.0103, 0.7204], ["O", "4f", 0.4128, 0.5036, 0.3111]], "relaxed_in": "r²SCAN+U (U = 1.7 eV on Mn)", "starting_structure": "a calculated one from the Materials Project"}, "ground_state": {"method": "r²SCAN+U", "program": "dft", "energy_above_hull_meV_per_atom": 15, "band_gap_eV": 0.0, "magnetic_order": "ferromagnetic", "kind_of_order_is_decided_in_this_method": false}, "notes_on_the_results": {"notes": ["It is a half-metal in HSE06: the minority spin has a gap of 4.29 eV, with the Fermi level about 2.2 eV above the gap's lower edge.", "In r²SCAN+U it is a half-metal too.", "The remaining notes are on the crystal's structure and ground state.", "The magnetic order is undecided, since the lowest states are too close to rank with confidence.", "The crystal comes out as a metal with its U, which suits insulators: a U favours moments, and an order of charges or orbitals that would open a gap can be missed."]}, "run_times": {"this_property": ["HSE06 single point with band energies (24 atoms, 75 k-points, bands at 13 k-points, spin-polarised): 23 min on 16 vCPUs (AMD EPYC).", "HSE06 single point with band energies (24 atoms, 75 k-points, bands at 13 k-points, spin-polarised): 10 min on 32 vCPUs (AMD EPYC).", "PBEsol+U single point, 6 runs (24 atoms, 12 k-points, spin-polarised): 10 to 16 s each on 4 vCPUs (AMD EPYC), summing to 83 s.", "PBEsol+U search for the lowest filling of the orbitals (24 atoms, 12 k-points, spin-polarised, light settings): 2.5 min on 4 vCPUs (AMD EPYC).", "Together these used 12 vCPU-hours."]}}